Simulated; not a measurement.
{"formula": "BaPTe3", "space_group": "P2_1/c", "property": "vacancy", "of": {"defect": "Te vacancy", "site": ["Te", "4e", 0.1449, 0.1991, 0.9597], "charge": 0}, "method": {"name": "r²SCAN+rVV10 supercell, relaxed in a fixed cell", "program": "dft", "known_error": "In 25 pure metals the vacancy's energy was 0.3 eV from the measured one on average and up to 1.1 eV off, and five vacancies other than O's in compounds with a gap were 0.2 to 1.1 eV too low; no alloy or metallic compound was checked, and of magnetic compounds only two oxides, whose O vacancies were 0.3 and 0.9 eV too high."}, "notes": ["It is in a supercell of 60 atoms that repeats every 11.4 Å.", "Only the neutral defect was calculated, though in a crystal with a gap a charged one may cost less.", "An element's sites are numbered in the order in which the structure lists them.", "The values leave out spin–orbit coupling.", "The remaining notes are on the crystal's structure and ground state.", "The gap in r²SCAN+rVV10 is typically 20 to 30% too narrow, by our tests."], "caution": "Some of these results are doubtful; see the notes after them.", "structure": {"cell": {"a": 7.745, "b": 8.346, "c": 13.169, "beta": 124.66}, "sites": [["Ba", "4e", 0.2212, 0.0903, 0.2531], ["P", "4e", 0.1023, 0.6046, 0.0579], ["Te", "4e", 0.1449, 0.1991, 0.9597], ["Te", "4e", 0.2718, 0.7159, 0.9617], ["Te", "4e", 0.3493, 0.5023, 0.2667]], "relaxed_in": "r²SCAN+rVV10", "starting_structure": "a calculated one from the Alexandria database"}, "values": {"formation_energy_with_its_atom_put_in_its_element_eV": 0.66, "the_same_with_no_atom_moved_eV": 1.01, "element_as": "trigonal Te (space group P3_121)", "change_of_net_moment_muB": 0.0}, "ground_state": {"method": "r²SCAN+rVV10", "program": "dft", "energy_above_hull_meV_per_atom": 16, "magnetic_order": "none"}, "notes_on_the_results": {"notes": ["Of the sites that DFT relaxed, the cheapest is Te1.", "Relaxing moves the nearest atom, P, by 0.47 Å inwards.", "The crystal's gap in r²SCAN+rVV10 is 1.35 eV, and the vacancy leaves no level deep in it, and no free electrons or holes.", "A learned potential (PET-OMat) gave DFT its first guesses, and found no other low minimum by pushing the atoms around this vacancy. From the undistorted crystal, DFT reached the same energy. Also relaxed: Te3, 0.01 eV higher (its largest move is P's 0.32 Å); Te2, 0.18 eV higher (its largest move is P's 0.32 Å).", "The crystal lies above a mixture that has elemental Te, so Te's chemical potential in it may be above the element's, which would raise the energy by as much."]}, "run_times": {"this_property": ["The learned potential PET-OMat, relaxations of a supercell with a vacancy (59 atoms, 3 defect positions): 34 s on 16 vCPUs (Intel Xeon).", "r²SCAN+rVV10 relaxation in a fixed cell, 7 runs (4 k-points): from 25 s (59 atoms, 5 steps) to 45 s (59 atoms, 7 steps) on 16 vCPUs (AMD EPYC), summing to 4.1 min.", "r²SCAN+rVV10 single point, 18 runs: from 10 s (20 atoms, 24 k-points) to 73 s (59 atoms, 4 k-points, spin-polarised) on 16 vCPUs, summing to 10 min.", "r²SCAN+rVV10 single point (20 atoms, 12 k-points): 32 s on 4 vCPUs (Intel Xeon).", "Together these used 4.0 vCPU-hours.", "Its runs, timed or not, include those on the perfect crystal, but not any shared ones behind its element's energy."]}}